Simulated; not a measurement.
{"formula": "BaPd2As2", "space_group": "I4/mmm", "property": "relaxed structure and ground state", "method": {"name": "r²SCAN", "program": "VASP 6.6.1", "in_general": "The crystal is relaxed with density functional theory in VASP, a plane-wave PAW code, using r²SCAN, a meta-GGA functional, with spin. DFT starts from a learned potential's guess (PET-MAD or PET-OMat) where that lies near the starting structure, and from the starting structure too where the guess goes far. A few collinear magnetic orders are tried wherever a moment survives, and the relaxation keeps the starting symmetry unless such an order lowers it. All this is at 0 K, for perfectly ordered crystals, without zero-point energy, spin–orbit coupling, a Hubbard U or long-range dispersion forces. VASP gives the energies, forces and stresses, and our own optimiser moves the atoms and the cell, with the stress corrected for the finite cutoff."}, "values": {"volume_Å3_per_atom": 21.27, "density_g_per_cm3": 7.81, "formation_energy_eV_per_atom": -0.831, "cohesive_energy_eV_per_atom": 4.02, "band_gap_eV": 0.0, "magnetic_order": "none"}, "structure": {"cell": {"a": 4.51, "c": 10.458}, "sites": [["Ba", "2a", 0, 0, 0], ["Pd", "4d", 0, 0.5, 0.25], ["As", "4e", 0, 0, 0.3694]], "relaxed_in": "r²SCAN", "starting_structure": "a calculated one from the Materials Project", "before_relaxation": {"space_group": "I4/mmm", "cell": {"a": 4.531, "c": 10.696}, "sites": [["Ba", "2a", 0, 0, 0], ["Pd", "4d", 0, 0.5, 0.25], ["As", "4e", 0, 0, 0.3681]]}}, "notes_on_the_results": {"notes": ["Relaxed BaPd₂As₂: space group I4/mmm, 5 atoms in the primitive cell, 21.27 Å³ per atom, 7.81 g/cm³", "Neighbours: Ba has 8 Pd at 3.45 Å and 8 As at 3.47 Å [2 more As at 3.86 Å]. Pd has 4 As at 2.58 Å, 4 Pd at 3.19 Å and 4 Ba at 3.45 Å [PdAs₄ tetrahedron, angles 104 to 122°]. As has 4 Pd at 2.58 Å, 1 As at 2.73 Å and 4 Ba at 3.47 Å.", "Formation energy: −0.831 eV per atom, from bcc Ba (space group Im-3m), fcc Pd (space group Fm-3m, ferromagnetic in r²SCAN, unlike the real metal; the moments lower it by about 10 meV per atom) and black As (space group Cmce, not its usual form).", "Magnetism: no moments. No lower state came from starting with parallel spins.", "Band gap (r²SCAN): none, so it is a metal. The density of states at the Fermi level, averaged over about 0.1 eV, is 0.43 per eV per atom."]}, "run_times": {"this_calculation": ["The learned potential PET-MAD, first guess at the structure, which DFT may not use (5 atoms): 16 s on 4 vCPUs (Intel Xeon).", "VASP, r²SCAN single point, 4 runs (5 atoms): from 44 s (200 k-points, light settings) to 2.1 min (512 k-points) on 4 vCPUs (AMD EPYC), summing to 5.1 min.", "The learned potential PET-OMat, finite-difference Hessian to precondition DFT's relaxation, 2 runs (5 atoms): 10 to 12 s each on 4 vCPUs.", "VASP, r²SCAN relaxation (5 atoms, 200 k-points, 4 steps): 5.0 min on 4 vCPUs (AMD EPYC).", "VASP, r²SCAN relaxation (5 atoms, 512 k-points, 3 steps): 2.5 min on 16 vCPUs (AMD EPYC).", "VASP, r²SCAN single point with band energies (5 atoms, 400 k-points, bands at 111 k-points): 3.5 min on 4 vCPUs (AMD EPYC).", "Together these used 97 vCPU-minutes."]}}